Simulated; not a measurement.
{"formula": "BeVSi2O6", "space_group": "C2/c", "property": "refractive index and optical absorption", "method": {"name": "r²SCAN+U by independent particles, moved to HSE06's gap, without excitons, local fields, phonons or spin–orbit coupling", "program": "dft", "known_error": "We have no test on magnets, and in our tests on 54 other crystals with direct gaps over 1.2 eV, it missed the refractive index measured below the gap by 3% on average."}, "notes": ["In a magnet one shift for all transitions is crude, and those within an ion's own shell, which colour many such crystals, are missing.", "The onsets share the error of HSE06's gap. In our tests on seven magnetic oxides of Ti or V, HSE06's gap was 0.9 to 2.2 eV wider than the measured one.", "The remaining notes are on the crystal's structure and ground state.", "In our tests on oxides, the gap in r²SCAN with a U missed measured ones by 0.5 eV on average, and was about as often too wide as too narrow.", "r²SCAN+U can choose the wrong magnetic order, or give one to a crystal that really has none."], "caution": "Some of these results are doubtful; see the notes after them.", "structure": {"cell": {"a": 9.446, "b": 9.209, "c": 5.209, "beta": 112.47}, "sites": [["Be", "4e", 0, 0.2013, 0.25], ["V", "4e", 0, 0.8959, 0.25], ["Si", "8f", 0.1898, 0.413, 0.6855], ["O", "8f", 0.0993, 0.2654, 0.5595], ["O", "8f", 0.1214, 0.0924, 0.1834], ["O", "8f", 0.1464, 0.4639, 0.9451]], "relaxed_in": "r²SCAN+U (U = 1 eV on V)", "starting_structure": "a calculated one from the Alexandria database"}, "values": {"refractive_index_at_long_wavelengths": 1.69, "electronic_permittivity": 2.85, "refractive_index_at_589_nm": 1.7, "refractive_index_at_589_nm_by_polarisation": {"along a": 1.69, "along b": 1.7, "perpendicular to the ab plane": 1.72}, "birefringence_at_long_wavelengths": 0.024, "birefringence_at_589_nm": 0.025, "abbe_number": 64, "onset_of_direct_absorption_at_1_per_μm_eV": 5.46, "onset_above_band_gap_eV": 1.48, "onset_of_direct_absorption_at_10_per_μm_eV": 5.89, "direct_absorption_at_589_nm_per_μm": 0, "efficiency_of_an_ideal_solar_cell_0.5_μm_thick_by_direct_absorption_percent": 0.0}, "ground_state": {"method": "r²SCAN+U", "program": "dft", "energy_above_hull_meV_per_atom": 40, "magnetic_order": "antiferromagnetic"}, "notes_on_the_results": {"notes": ["Every transition is moved up by 0.95 eV, which makes the least direct gap 4.04 eV, as in HSE06. The band gap in HSE06 is 3.98 eV, and without phonons nothing is absorbed between the two.", "The transition across r²SCAN+U's least direct gap, at Γ, is forbidden or nearly so: its Kane energy 2|p|²/m is under 0.01 eV. No transition at that point up to 3.0 eV higher has a mean Kane energy of 1 eV.", "Direct absorption that is under 1 per μm, but can still matter in a thick piece, begins at the least direct gap of 4.04 eV.", "Some polarisation reaches 1 per μm at 4.63 eV, but from 5.21 to 5.41 eV none does, and only at 5.50 eV do they all. The first polarisation lies along b and the last at 47° from c, 90° apart. In between, the strongest absorption falls back to 0.51 per μm, at 5.25 eV.", "Up to 11 eV, the mean ε₂, smoothed by 0.1 eV, has peaks of 0.53 at 5.9 eV and 2.7 at 9.8 eV.", "A weaker band lies below the main absorption, and the onset at 1 per μm may be either's."]}, "run_times": {"this_property": ["HSE06 single point with band energies (20 atoms, 24 k-points, bands at 3 k-points, spin-polarised): 45 s on 16 vCPUs (Intel Xeon).", "r²SCAN+U single point with independent-particle optics (20 atoms, 192 k-points, 120 bands, k·p interpolation between the k-points, spin-polarised): 95 s on 16 vCPUs (Intel Xeon).", "r²SCAN+U single point with independent-particle optics (20 atoms, 192 k-points, 1 k-point for the optics, 39 empty bands, spin-polarised): 30 s on 16 vCPUs (AMD EPYC).", "Together these used 45 vCPU-minutes."]}}